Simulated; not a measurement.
{"formula": "Nd2Ni2Al", "space_group": "Immm", "property": "surface energy and work function", "of": {"face": "(0 0 1)", "termination": "Nd, with Ni2Al at 1.73 Å beneath it as cut"}, "method": {"name": "r²SCAN on a slab", "program": "our DFT code", "known_error": "In our r²SCAN tests, work functions were 0.2 eV too low on average and up to 0.7 (37 faces of 16 crystals), and five elements' mean surface energies within 21% of measurement; compounds' are untested."}, "notes": ["The slab has no spin, so any moment that Ni would take up at the face is left out.", "The surface stress is rough: in our test on one face of a metal, it went from 0.8 to 1.9 N/m with the mesh and the thickness.", "The cut breaks 17.2 Nd–Al (3.35 Å), 17.2 Nd–Nd (3.56 Å) and 17.2 Nd–Ni (2.94 Å) bonds per nm², for the two new faces together.", "The slab is bare and stoichiometric. A learned potential (PET-OMat) chose its cut and starting positions, from which r²SCAN relaxed it. A reconstruction may have been missed, and no other thickness was tried.", "The remaining notes are on the crystal's structure and ground state.", "Nd is calculated as trivalent, with its 4f electrons held in the core, so their moment and levels are left out. Its PAW file is pslibrary's, regenerated with an added f projector that was set by agreement with VASP."], "values": {"surface_energy_J_per_m2": 1.04, "work_function_eV": 2.24, "tensile_surface_stress_averaged_over_directions_N_per_m": 3.1, "outer_atoms_move_out_from_slab_middle_A": {"Nd": -0.13}}, "structure": {"cell": {"a": 4.252, "b": 5.459, "c": 8.619}, "sites": [["Nd", "4i", 0, 0, 0.2997], ["Ni", "4g", 0, 0.2578, 0], ["Al", "2b", 0, 0.5, 0.5]], "relaxed_in": "r²SCAN", "starting_structure": "a calculated one from the Materials Project", "slab": {"atoms": 20, "thickness_A": 17.2, "surface_cell": {"a": 4.25, "b": 5.46, "gamma": 90.0}}}, "ground_state": {"method": "r²SCAN", "program": "our DFT code", "energy_above_hull_meV_per_atom": 2, "magnetic_order_without_4f_moments": "none"}, "run_times": {"this_property": ["The learned potential PET-OMat, first guess at the structure, which DFT may not use (5 atoms): 15 s on 4 vCPUs (AMD EPYC).", "The learned potential PET-OMat, screening and relaxations of candidate slabs, 3 runs (at most 112 atoms): from 42 s (1 face) to 91 s (13 faces) on 16 vCPUs, summing to 3.0 min.", "Our DFT code, r²SCAN relaxation in a fixed cell (20 atoms, 63 k-points, cell with vacuum, 5 steps): 22 s on 16 vCPUs (AMD EPYC).", "Our DFT code, r²SCAN single point, 3 runs: from 58 s (20 atoms, 130 k-points, cell with vacuum) to 94 s (5 atoms, 2,535 k-points) on 4 vCPUs, summing to 3.6 min.", "Our DFT code, r²SCAN relaxation in a fixed cell, 4 runs (cell with vacuum): from 21 s (15 atoms, 81 k-points, 4 steps) to 83 s (40 atoms, 28 k-points, 6 steps) on 16 vCPUs (AMD EPYC), summing to 3.5 min.", "Our DFT code, r²SCAN single point, 5 runs: from 23 s (10 atoms, 1,020 k-points) to 99 s (40 atoms, 60 k-points, cell with vacuum) on 16 vCPUs (AMD EPYC), summing to 4.5 min.", "Our DFT code, r²SCAN single point (5 atoms, 1,700 k-points): 36 s on 4 vCPUs (AMD EPYC).", "Together these used 3.3 vCPU-hours.", "These runs were for 5 cuts of its faces together."]}}